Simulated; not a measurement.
{"material": "amorphous SiO₂/largely crystalline HfO₂ with an oxide layer of 75% Ga and 25% Eu", "family": "dipole layers between amorphous silica and largely crystalline hafnia", "design": {"dopant": "Eu", "codopant": "Ga", "share": 75}, "added_cations_1e14_per_cm2": {"Eu": 1.81, "Ga": 5.44}, "method": "Learned potentials made this structure. NEP89 quenched the two films, and PET-MAD relaxed them, and then, with every mass set to 25 u, melted the middle of the stack at 5000 K, held it at 3200 K for 4.5 ps, cooled it to 1400 K in 9 ps and then to 100 K, and relaxed it. r²SCAN in VASP at 420 eV (PAW, Γ point, dipole correction) then relaxed it for up to 12 steps, towards 0.12 eV/Å. Atoms tagged 0 stayed where the potentials put them, and those tagged 2 moved as one body. A threshold shift is the vacuum step of a blank, which is the same stack with a layer of HfO₂, less this stack's. The learned potential is poor for open 4f shells, so it melted Y in place of Eu, and only the DFT relaxation tells the two apart. There Eu is trivalent, with its 4f electrons held in the core, so their levels are left out of the gap. Our DFT code has no PAW file of Eu, Gd or Yb with 4f in the core, so VASP calculated these cells. The undoped ones are our DFT code's.", "check_against_measurements": "This method missed its check: for six elements, differences between mean shifts were 0.32 V off, where 0.25 was allowed and predicting no change gives 0.44. That supports a large change's direction, and not its size. The other quantities are unchecked. No measured shift was compared for Eu. No measured shift was compared for Ga.", "limits": "There is no silicon channel, gate metal or fixed charge, and the layer was put at the interface by hand. The potentials have no explicit long-range electrostatics. PET-MAD's energies favour large dipoles more than r²SCAN's do, so it probably exaggerates differences between layers. The slab's free faces can set its gap. The melt's height is fixed by an assumed volume for each oxide, which the added thickness mostly repeats.", "note": "This is one small glass. Its step scatters from glass to glass by 0.6 to 1.2 V, depending on the layer, so only the mean of many is a prediction. A state's shares are of its weight inside VASP's PAW spheres, and another division would give other shares.", "zero_of_the_shifts": "The blank only adds HfO₂ to HfO₂, which should shift nothing, yet its vacuum step lies 0.26 ± 0.05 V from that of the stack with no layer, for an unknown cause. So the zero of these shifts is unsure by about that much, and those from the blank were mostly more negative than the measured ones. This layer's mean shift is negative from the blank and positive from the stack with no layer, so the calculation doesn't show which way it moves a threshold.", "threshold_shift_of_all_cells_V": {"mean": -0.096, "standard_error": 0.076, "cells": 128, "mean_from_the_stack_with_no_layer": 0.169}, "r2SCAN": {"vacuum_step_hafnia_less_silica_eV": -1.663, "slab_gap_eV": 3.962, "highest_filled_state_shares": {"O": 0.92, "Si": 0.0, "Hf": 0.04, "Ga": 0.02, "Eu": 0.02}, "lowest_empty_state_shares": {"O": 0.38, "Si": 0.02, "Hf": 0.15, "Ga": 0.37, "Eu": 0.08}, "threshold_shift_V": 0.697, "largest_force_left_eV_per_angstrom": 0.077, "dopants": {"Eu": {"effective_coordination_number": 5.16, "oxygen_bond_angstrom": 2.299, "share_of_its_oxygens_on_Si": 0.6, "share_of_its_oxygens_on_Hf": 0.3}, "Ga": {"effective_coordination_number": 4.16, "oxygen_bond_angstrom": 1.898, "share_of_its_oxygens_on_Si": 0.38, "share_of_its_oxygens_on_Hf": 0.52}}, "Si_O_Si_bridges": 42, "oxygens_on_one_Si": 12, "O_O_bonds": 0}, "HSE06_on_that_structure": {"slab_gap_eV": 5.061}, "structure_from_the_learned_potentials": {"cell_angstrom": [10.5, 10.5, 29.0], "elements": "O Si Si Si O O O Si O O O O O O O Si O O Si Si O O Si O O Si O O Si O Si O Si O Si O O O Si O O O O O Si Si O O O Si O O O O Si O O Si O O O O O Si O Si O Si Si Si O O O O Hf O O O Hf Hf O Hf O Hf Hf O O Hf O O O O Hf O O O O Hf Hf O O O Hf O O Hf O O O O Hf O Hf Hf O O Hf Hf Hf O O O O O O O O O Hf O O Hf Hf Hf Hf O O O O Hf O O O O O Ga O Eu O O Ga Ga O O Ga O O Eu Ga O Ga O O O", "tags": "00010101100101010011101101110001011110000001000010010101011110101100010112121211111222221212111212222222112122211212121121221211112122121122211111111111111111111111", "positions_angstrom": [[7.743, 0.365, 5.752], [9.655, 6.299, 8.371], [7.18, 1.645, 6.627], [8.296, 6.451, 11.2], [1.966, 5.513, 5.954], [2.614, 3.783, 9.881], [10.245, 7.582, 7.586], [2.474, 9.476, 10.55], [1.638, 0.279, 11.063], [6.762, 8.245, 5.557], [7.498, 1.3, 8.205], [9.863, 9.918, 10.183], [8.402, 5.485, 7.72], [7.295, 10.074, 10.3], [0.429, 5.288, 8.292], [5.78, 1.527, 14.161], [3.124, 0.401, 6.978], [3.268, 7.054, 7.716], [0.27, 6.833, 14.757], [2.691, 4.374, 11.372], [4.59, 6.36, 15.048], [9.973, 4.476, 6.0], [5.258, 6.009, 11.201], [6.81, 5.901, 10.762], [5.882, 6.712, 7.545], [1.611, 6.983, 12.21], [1.835, 8.111, 11.107], [9.663, 2.918, 13.652], [1.796, 0.036, 7.848], [5.55, 1.588, 6.428], [4.544, 6.226, 8.303], [1.558, 5.574, 11.414], [3.195, 3.532, 8.395], [9.244, 6.571, 9.893], [4.764, 9.793, 12.699], [0.42, 5.195, 14.503], [2.258, 3.374, 12.566], [1.057, 1.199, 8.743], [6.973, 10.341, 8.754], [4.412, 6.795, 5.418], [4.245, 4.676, 7.92], [9.366, 8.758, 5.566], [4.045, 2.17, 8.503], [6.294, 9.38, 12.762], [7.913, 9.271, 6.146], [8.308, 4.665, 6.323], [7.144, 5.593, 5.519], [2.264, 9.379, 8.894], [4.635, 0.839, 13.184], [2.872, 6.86, 6.138], [5.365, 10.351, 8.396], [4.554, 6.613, 9.87], [7.734, 9.245, 7.795], [3.945, 9.574, 11.293], [6.051, 6.814, 5.933], [9.897, 1.887, 10.992], [7.751, 3.126, 6.297], [8.601, 9.583, 11.162], [1.33, 2.429, 15.136], [3.415, 5.885, 17.751], [2.821, 6.667, 13.235], [1.903, 3.441, 7.383], [8.352, 8.049, 11.711], [0.908, 4.65, 6.86], [0.48, 7.491, 13.246], [4.22, 7.199, 13.742], [0.64, 10.018, 6.877], [0.274, 8.526, 6.386], [4.538, 0.976, 7.546], [0.32, 0.798, 10.224], [1.712, 7.989, 5.748], [7.114, 2.08, 13.407], [1.208, 2.347, 17.881], [2.28, 5.851, 21.761], [10.191, 2.265, 19.473], [10.253, 2.356, 21.554], [6.166, 0.332, 15.283], [2.28, 9.352, 21.764], [5.077, 2.418, 19.523], [4.746, 5.87, 19.438], [6.197, 0.69, 19.973], [9.892, 5.948, 19.423], [0.844, 5.791, 18.023], [3.746, 9.35, 23.161], [6.41, 0.608, 22.059], [7.526, 2.359, 21.762], [4.998, 5.857, 21.577], [6.41, 7.606, 22.06], [3.343, 3.597, 16.7], [5.041, 0.604, 23.534], [4.834, 2.714, 14.872], [7.856, 4.108, 23.578], [10.146, 9.364, 19.418], [6.633, 8.207, 16.027], [0.937, 4.007, 19.935], [7.523, 9.357, 21.764], [3.257, 0.584, 16.476], [3.746, 2.35, 23.161], [9.003, 2.356, 23.142], [10.295, 7.606, 23.509], [7.855, 0.609, 23.577], [10.251, 5.855, 21.554], [3.745, 5.851, 23.159], [4.998, 9.356, 21.578], [4.142, 8.826, 13.964], [7.436, 7.827, 17.979], [2.598, 7.6, 23.577], [8.683, 9.43, 17.836], [2.598, 4.101, 23.577], [5.041, 7.602, 23.534], [1.166, 0.601, 22.042], [8.443, 6.076, 17.848], [2.09, 7.585, 17.821], [1.166, 4.101, 22.039], [3.54, 7.61, 19.645], [2.598, 0.6, 23.582], [7.708, 4.168, 17.646], [9.003, 5.855, 23.142], [2.142, 4.26, 18.251], [9.145, 7.067, 14.949], [10.296, 4.102, 23.51], [8.856, 7.715, 19.637], [10.293, 0.606, 23.51], [5.041, 4.104, 23.535], [6.115, 7.594, 19.627], [4.999, 2.358, 21.578], [5.917, 5.458, 17.796], [1.239, 7.396, 15.937], [4.653, 9.284, 19.391], [3.668, 3.973, 19.503], [2.281, 2.35, 21.763], [4.913, 4.812, 16.151], [1.165, 7.602, 22.039], [9.002, 9.355, 23.142], [7.58, 0.641, 18.351], [7.525, 5.856, 21.762], [0.859, 7.616, 19.77], [8.981, 3.974, 19.267], [7.856, 7.605, 23.576], [6.41, 4.106, 22.06], [10.251, 9.356, 21.554], [8.886, 0.625, 19.846], [0.953, 0.629, 19.892], [9.229, 1.671, 17.568], [9.313, 3.933, 16.37], [3.172, 2.123, 15.574], [6.134, 4.144, 19.99], [7.74, 8.789, 14.162], [6.818, 4.403, 15.723], [5.301, 6.92, 12.552], [2.234, 0.536, 18.074], [8.819, 1.732, 12.553], [8.728, 5.535, 12.406], [3.725, 0.682, 19.205], [0.887, 3.576, 13.687], [8.796, 10.358, 12.617], [6.48, 2.418, 17.987], [8.572, 4.789, 14.399], [10.434, 2.511, 16.392], [6.114, 9.711, 17.983], [5.153, 9.515, 16.262], [1.189, 9.48, 17.983], [4.29, 4.756, 11.592], [3.865, 8.729, 17.421]]}, "structure_after_r2SCAN": {"cell_angstrom": [10.5, 10.5, 29.0], "elements": "O Si Si Si O O O Si O O O O O O O Si O O Si Si O O Si O O Si O O Si O Si O Si O Si O O O Si O O O O O Si Si O O O Si O O O O Si O O Si O O O O O Si O Si O Si Si Si O O O O Hf O O O Hf Hf O Hf O Hf Hf O O Hf O O O O Hf O O O O Hf Hf O O O Hf O O Hf O O O O Hf O Hf Hf O O Hf Hf Hf O O O O O O O O O Hf O O Hf Hf Hf Hf O O O O Hf O O O O O Ga O Eu O O Ga Ga O O Ga O O Eu Ga O Ga O O O", "tags": "00010101100101010011101101110001011110000001000010010101011110101100010112121211111222221212111212222222112122211212121121221211112122121122211111111111111111111111", "positions_angstrom": [[7.743, 0.365, 5.752], [9.655, 6.299, 8.371], [7.18, 1.645, 6.627], [8.336, 6.498, 11.152], [1.966, 5.513, 5.954], [2.665, 3.787, 9.887], [10.245, 7.582, 7.586], [2.48, 9.467, 10.54], [1.651, 0.272, 11.062], [6.762, 8.245, 5.557], [7.498, 1.3, 8.205], [9.882, 9.951, 10.112], [8.402, 5.485, 7.72], [7.315, 10.109, 10.29], [0.429, 5.288, 8.292], [5.946, 1.559, 14.032], [3.124, 0.401, 6.978], [3.268, 7.054, 7.716], [0.424, 6.811, 14.699], [2.835, 4.366, 11.365], [4.723, 6.33, 14.901], [9.973, 4.476, 6.0], [5.343, 6.059, 11.147], [6.873, 5.952, 10.656], [5.882, 6.712, 7.545], [1.676, 6.997, 12.146], [1.802, 8.091, 11.005], [9.806, 2.932, 13.579], [1.796, 0.036, 7.848], [5.55, 1.588, 6.428], [4.544, 6.226, 8.303], [1.675, 5.534, 11.46], [3.195, 3.532, 8.395], [9.309, 6.612, 9.883], [4.872, 9.83, 12.637], [0.613, 5.18, 14.453], [2.48, 3.345, 12.558], [1.057, 1.199, 8.743], [6.973, 10.341, 8.754], [4.412, 6.795, 5.418], [4.245, 4.676, 7.92], [9.366, 8.758, 5.566], [4.045, 2.17, 8.503], [6.4, 9.436, 12.646], [7.913, 9.271, 6.146], [8.308, 4.665, 6.323], [7.144, 5.593, 5.519], [2.264, 9.379, 8.894], [4.739, 0.879, 13.11], [2.872, 6.86, 6.138], [5.365, 10.351, 8.396], [4.56, 6.646, 9.859], [7.734, 9.245, 7.795], [3.938, 9.532, 11.324], [6.051, 6.814, 5.933], [9.966, 1.945, 10.923], [7.751, 3.126, 6.297], [8.64, 9.626, 11.111], [1.473, 2.318, 14.927], [3.606, 5.882, 17.549], [2.946, 6.865, 13.122], [1.903, 3.441, 7.383], [8.41, 8.092, 11.654], [0.908, 4.65, 6.86], [0.525, 7.462, 13.174], [4.364, 7.263, 13.671], [0.64, 10.018, 6.877], [0.274, 8.526, 6.386], [4.538, 0.976, 7.546], [0.353, 0.808, 10.2], [1.712, 7.989, 5.748], [7.226, 2.145, 13.227], [1.431, 2.363, 17.644], [2.603, 5.839, 21.448], [10.43, 2.238, 19.191], [10.576, 2.344, 21.241], [6.379, 0.365, 15.124], [2.604, 9.339, 21.45], [5.334, 2.362, 19.234], [4.953, 5.892, 19.19], [6.486, 0.667, 19.696], [10.133, 5.919, 19.154], [1.046, 5.771, 17.752], [4.07, 9.338, 22.848], [6.734, 0.595, 21.746], [7.85, 2.346, 21.449], [5.322, 5.844, 21.264], [6.734, 7.593, 21.746], [3.416, 3.648, 16.379], [5.365, 0.592, 23.221], [5.021, 2.755, 14.73], [8.18, 4.095, 23.265], [10.369, 9.346, 19.127], [6.755, 8.155, 15.825], [1.212, 3.998, 19.667], [7.847, 9.344, 21.451], [3.507, 0.593, 16.271], [4.07, 2.338, 22.848], [9.327, 2.343, 22.829], [10.619, 7.593, 23.196], [8.178, 0.596, 23.264], [10.575, 5.842, 21.241], [4.069, 5.838, 22.846], [5.322, 9.344, 21.265], [4.356, 8.884, 13.998], [7.645, 7.78, 17.717], [2.922, 7.588, 23.264], [8.891, 9.373, 17.548], [2.922, 4.088, 23.264], [5.365, 7.59, 23.221], [1.49, 0.588, 21.729], [8.629, 6.031, 17.688], [2.31, 7.584, 17.616], [1.49, 4.088, 21.726], [3.81, 7.601, 19.442], [2.921, 0.588, 23.269], [7.796, 4.182, 17.599], [9.327, 5.842, 22.828], [2.357, 4.262, 18.002], [9.322, 7.037, 14.989], [10.62, 4.09, 23.197], [9.136, 7.709, 19.363], [10.617, 0.593, 23.196], [5.365, 4.092, 23.222], [6.378, 7.593, 19.382], [5.323, 2.345, 21.265], [6.097, 5.551, 17.571], [1.478, 7.423, 15.761], [4.916, 9.273, 19.138], [3.974, 3.935, 19.17], [2.604, 2.337, 21.45], [5.055, 4.792, 15.974], [1.489, 7.589, 21.726], [9.326, 9.342, 22.829], [7.828, 0.582, 18.069], [7.849, 5.844, 21.449], [1.136, 7.601, 19.488], [9.243, 3.927, 19.064], [8.18, 7.593, 23.263], [6.734, 4.094, 21.747], [10.575, 9.343, 21.241], [9.158, 0.58, 19.575], [1.25, 0.628, 19.599], [9.527, 1.497, 17.323], [9.43, 3.858, 16.323], [3.324, 2.113, 15.322], [6.488, 4.102, 19.634], [7.941, 8.791, 14.045], [6.947, 4.334, 15.656], [5.436, 6.99, 12.477], [2.448, 0.538, 17.868], [8.919, 1.79, 12.461], [8.753, 5.595, 12.363], [4.002, 0.677, 18.953], [1.035, 3.577, 13.582], [8.909, 10.407, 12.542], [6.713, 2.333, 17.714], [8.683, 4.783, 14.37], [10.592, 2.476, 16.165], [6.335, 9.688, 17.731], [5.283, 9.524, 16.014], [1.405, 9.468, 17.722], [4.423, 4.782, 11.567], [4.066, 8.711, 17.229]]}, "run_times": ["melt and quench of 2 cells with the learned potential PET-MAD, 64 runs (164 atoms): 3,142 to 5,667 s each on 4 vCPUs (AMD EPYC).", "r²SCAN relaxation in VASP, 128 runs (164 atoms): 1,102 to 7,473 s each on 16 vCPUs (AMD EPYC, Intel Xeon).", "HSE06 single point in VASP, 4 runs (164 atoms): 1,458 to 1,995 s each on 16 vCPUs (AMD EPYC, Intel Xeon)."]}